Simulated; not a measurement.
{"formula": "FePS", "space_group": "Pmn2_1", "property": "magnetocrystalline anisotropy and orbital moments", "method": {"name": "r²SCAN with spin–orbit coupling, in the projected form, by second variation, summed by tetrahedra, without the spins' canting", "program": "dft", "known_error": "On 20 ferromagnetic metals in our tests, given their measured structures and orders, it had the measured easy direction for 16 and the anisotropy constant within a factor of two for 10, but another order can reverse its sign. r²SCAN has no unique form for spins that can tilt. On 60 random magnets with small cells, in the DFT code but with smearing, older PAW data and coarser k-meshes, the spin–orbit part in its multicollinear form, which we trust less, differed from the projected form's by a median of 21%, and had the other sign for 6."}, "notes": ["The anisotropy is for 0 K, and includes the dipolar energy. We haven't tested the orbital moments against measurements.", "The remaining notes are on the crystal's structure and ground state.", "r²SCAN can give a metal moments that are too large, or that the real one lacks, and can choose the wrong order."], "structure": {"cell": {"a": 3.138, "b": 5.537, "c": 4.639}, "sites": [["Fe", "2a", 0, 0.2495, 0], ["P", "2a", 0, 0.6191, 0.1867], ["S", "2a", 0, 0.8722, 0.8239]], "relaxed_in": "r²SCAN", "starting_structure": "a calculated one from the Open Quantum Materials Database"}, "values": {"anisotropy_constant_MJ_per_m3": 0.074, "anisotropy_energy_meV_per_magnetic_atom": 0.019, "easy_axis": "a", "hard_axis": "b", "direction_is_clear_of_the_k_point_error": true, "orbital_moments_μB": {"spins along a": {"Fe": 0.013}, "spins along c": {"Fe": 0.025}}}, "ground_state": {"method": "r²SCAN", "program": "dft", "energy_above_hull_meV_per_atom": 20, "magnetic_order": "antiferromagnetic"}, "notes_on_the_results": {"notes": ["In the calculated order, spins are parallel out to 3.14 Å, and opposed in half of the Fe–Fe pairs at 3.94 Å and in none at 4.64 Å. The real crystal's pattern can be another.", "Spin–orbit coupling is added to the collinear state by second variation. In r²SCAN the spin moments within atomic spheres are Fe ±0.97, S ±0.04 μB.", "The easiest direction is a. Spins along c cost 0.0185 meV per magnetic atom more, and along b, the hardest, 0.0429. The barrier between the first two is K = 0.074 MJ/m³, to within about 0.002 from the k-points and how they are summed.", "In meV per magnetic atom, the energy along c less that along a is made of +0.0142 from spin–orbit coupling in second variation with smearing, +0.0006 from removing the smearing and +0.0038 from the dipolar fields between the atoms (without a sample's shape). Half the change in each element's spin–orbit energy is Fe +0.0157, P +0.0032, S −0.0049. That splits what two elements cause together equally between them, and would add up to the first part if second order were exact.", "Orbital moments are means over a site's atoms, projected on orthogonalised (Löwdin) atomic orbitals, in second variation, and positive where parallel to the atom's spin.", "The dipolar part is summed over the spin density of the run without spin–orbit coupling. It leaves out each atom's field on itself, taking an atom to be all the points that lie nearest to it. With touching spheres as the atoms, it would be +0.0046 meV per magnetic atom, in place of +0.0038.", "In its projected form, r²SCAN sees the spin density only along the direction that is being tested, so a tilt of the spins away from that direction has no exchange field. Symmetry lets the spins cant when they lie along some of these directions. The projected form leaves out the energy of that canting, which can exceed the whole anisotropy, and reverse its sign.", "The finest k-mesh has 2,304 points. The directions' energies are summed on it by tetrahedra, which have no smearing but converge more slowly with the k-mesh. The density, the spin and orbital moments and the elements' shares have a Gaussian smearing of 0.1 eV. The PAW data and the cutoff, of 561 eV, are the defaults of the DFT code.", "The remaining notes are on the crystal's structure and ground state.", "The crystal lies 20 meV per atom above another structure of this formula, one from our own calculations in space group P2_1/c."]}, "run_times": {"this_property": ["r²SCAN single point (12 atoms, 288 k-points, spin-polarised): 38 s on 4 vCPUs (Intel Xeon).", "NumPy and SciPy, dipolar sum over the spin density: 6 s on 4 vCPUs (Intel Xeon).", "r²SCAN single point with force-theorem magnetic anisotropy, continued from the converged state (12 atoms, 288 k-points, 2,304-point k-mesh for the non-self-consistent bands, spin-polarised): 8.3 min on 4 vCPUs (Intel Xeon).", "Together these used 36 vCPU-minutes."]}}